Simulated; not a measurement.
{"formula": "Ca6AgAu2", "space_group": "Immm", "property": "orbital make-up of the electronic states", "method": {"name": "r²SCAN, with Löwdin's projections of the states", "program": "our DFT code", "known_error": "In our tests on 61 crystals, our DFT code and VASP agreed within 0.05 eV on a centre and 1 point on a share nine times in ten, but another choice of orbitals often changes a share by 10 to 60% of itself, and typically moves a centre by 0.1 eV, or by 0.3 for an early metal's d and 0.7 for a metal's p."}, "notes": ["Our DFT code projects the states on free atoms' orbitals, made orthogonal by Löwdin's method, and our own script averages over energy, so counts and shares are approximate.", "A shell's centre is the mean energy of the middle 80% of its filled states, over all its element's atoms, and its marks are the means around their 10% and 90% points. Its count includes its share of the bonds, so a formally empty shell has one too.", "Energies are from the Fermi level, and states are counted down to −12 eV. A shell may have gaps between its marks, so its centre is a mean and needn't be a level. Weight in a distant band can pull a mark far out, and the centre too.", "Densities of states are of both spins, and are converged to about 5%, except beside narrow peaks and in dips. Those at the Fermi level are averaged over about 0.1 eV, so beside a steep edge they take in its tail.", "The empty d shell of Ca is projected on for the shares, and not for the counts.", "The d shell of Ca is wide enough to take in part of the neighbours' states, so its weight at the Fermi level can be too high.", "These states are calculated without spin–orbit coupling, which would split Au 5d."], "caution": "Some of these results are doubtful; see the notes after them.", "structure": {"cell": {"a": 9.702, "b": 10.101, "c": 11.138}, "sites": [["Ca", "8l", 0, 0.1909, 0.2454], ["Ca", "8m", 0.3145, 0, 0.3429], ["Ca", "8n", 0.2862, 0.1751, 0], ["Ag", "2a", 0, 0, 0], ["Ag", "2c", 0.5, 0.5, 0], ["Au", "4g", 0, 0.3103, 0], ["Au", "4j", 0.5, 0, 0.1333]], "relaxed_in": "r²SCAN", "starting_structure": "a calculated one from the Alexandria database"}, "values": {"filled_shells": {"Ag 4d": {"electrons_per_atom": 9.9, "centre_eV": -4.68, "lower_mark_eV": -5.2, "upper_mark_eV": -4.5}, "Au 5d": {"electrons_per_atom": 9.8, "centre_eV": -4.96, "lower_mark_eV": -5.4, "upper_mark_eV": -4.5}}, "states_at_the_fermi_level_per_eV_per_atom": 0.71, "mean_states_per_eV_per_atom_in_ranges_from_the_fermi_level": {"−1.5 to 0 eV": 0.46, "−0.3 to 0 eV": 0.63, "0 to 0.3 eV": 0.87, "0 to 1.5 eV": 0.86}, "shares_at_the_fermi_level_percent": {"Ca 3d": 54, "Au 5d": 1, "the rest": 44}, "states_at_the_fermi_level_per_eV_per_atom_of_its_element": {"Ca 3d": 0.58, "Ag 4d": 0.024, "Au 5d": 0.037}}, "ground_state": {"method": "r²SCAN", "program": "our DFT code", "energy_above_hull_meV_per_atom": 44, "magnetic_order": "none"}, "notes_on_the_results": {"notes": ["Within 1.5 eV of the Fermi level the density of states, per eV and atom and averaged over about 0.1 eV, is highest (1.29) at +0.75 eV. It stays above half of that from −0.13 to +1.08 eV. Within 1.5 eV of the Fermi level it is lowest (0.26) at −1.35 eV.", "The rest of the states lies in shells that aren't named, such as most elements' outer s, or in no orbital, as between the atoms. At the Fermi level it is so large that the named shells are a poor description. Most metals' empty p shells aren't projected on, so their neighbours' counts and shares take in part of that weight."]}, "run_times": {"this_property": ["Our DFT code, r²SCAN single point with density of states, 2 runs (18 atoms, 5×5×5 k-mesh, 10×10×10 k-mesh for the density of states): 1.8 to 2.9 min each on 16 vCPUs (Intel Xeon).", "Of these, the runs added for the analysis of the shells (methods run: r²SCAN) used 28 vCPU-minutes.", "Of these, the runs added for the analysis of the Fermi level (methods run: r²SCAN) used 46 vCPU-minutes.", "A calculation may also rest on runs that weren't added for it."]}}